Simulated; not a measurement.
{"property": "nucleation of a metal on a surface: a small cluster, flat against heaped", "metal": "Mg", "atoms": 5, "substrate": "monolayer MoTe₂", "series": ["Mg clusters on monolayer MoTe₂, by the number of atoms", "Clusters of 5 atoms on monolayer MoTe₂, by the metal", "Clusters of 5 Mg atoms, by the substrate"], "slab": "It's one free-standing layer. Its cell has 48 atoms.", "method": "Plane-wave PAW DFT in our DFT code, with a dipole correction, a 2×2 k-mesh and 0.03 eV of Gaussian smearing, from which the energies are extrapolated to none. r²SCAN+rVV10 (cutoff 450 eV) chose the structures. PBEsol (420 eV) and rev-vdW-DF2 (420 eV) relaxed those again wherever they give a value, with no wider search. Each of these has its own lattice constant. In our DFT code each final energy had a search for lower electronic states with collinear spins, which doesn't try every magnetic order. There is no spin–orbit, zero-point or thermal term, and no vibrations were calculated. The free atom is in each method's lowest state, which needn't be the real atom's.", "search": "The learned potentials PET-MAD-S v1.6.0 and PET-OMat-S v1.0.0 (with D3) and a third one relaxed 470 random, grown and altered starts, and any that split or came within 4.3 Å of its periodic image was dropped. r²SCAN+rVV10 at 450 eV on a 1×1 k-mesh shifted off Γ began to relax 22 of their low structures, and went on with 8, of which 4 had the full settings. A potential also chose some of the relaxations' steps, but every structure here ends on DFT's own forces (at most 0.06 eV/Å, or 0.08 in the other relaxed methods).", "definitions": "A cluster is heaped if an atom sits on top of others, or stands over 1.2 Å above one and clearly further from the slab, so an upright one counts. Any other is called flat, and can be tilted, puckered or even three-dimensional. Either may be a saddle. One under which a bond of the slab has parted counts apart, as reacted. Reactions, alloying and defects weren't searched for. But for their difference, the energies are of the lower of flat and heaped, and a positive binding is a gain.", "known_errors": "This method missed our own marks against measurements. In r²SCAN+rVV10, dimers' binding on metals had a median error of 47% (0.09 eV; always guessing the measured median gives 34%), too strong in 6 of 14, with the right sign in 10 of 11 changes over 0.1 eV. Lone atoms' binding, nearly all on metals, had a median error of 26% (0.53 eV; always guessing the measured median gives 15%), too strong in 21 of 26, with the right sign in 48 of 62 changes over 0.1 eV. Whether the flat cluster of six is the lower gave the observed wetting in 50 of 59 pairs, and wrongly said 'wets' in 9 and 'does not wet' in 0, while guessing that metals alone are wetted gets 50. No nitride, silica or passivated face was among these. A search of twice the effort from another seed, on 25 random pairs of this sort, ended over 0.1 eV lower for 8 of 129 structures and as much higher for 1 (by at most 1.2 eV, or 11% of that one's binding against free atoms). It found 6 forms that the first hadn't, and missed 3. With a denser mesh (and a metal one layer thicker) or a wider sheet, the binding per atom of 12 clusters of four against free atoms moved by at most 0.09 eV (2%). Heaped less flat moved by at most 0.11 eV (10% of its mean size), but for one case whose new search missed the lowest heap, by 2.0 eV.", "energies_eV": {"heaped less flat, for the whole cluster (positive if flat is lower)": {"r²SCAN+rVV10": 0.31, "PBEsol": 0.41, "rev-vdW-DF2": 0.37}, "binding per atom, against lone adatoms": {"r²SCAN+rVV10": 0.47, "PBEsol": 0.46, "rev-vdW-DF2": 0.32}, "binding of the last atom, against a lone adatom": {"r²SCAN+rVV10": 0.75, "PBEsol": 0.72, "rev-vdW-DF2": 0.52}, "energy per atom over the bulk metal": {"r²SCAN+rVV10": 1.0, "PBEsol": 0.87, "rev-vdW-DF2": 0.76}, "binding per atom, against free atoms": {"r²SCAN+rVV10": 0.82, "PBEsol": 0.85, "rev-vdW-DF2": 0.61}, "binding against two clusters, of 3 and 2 atoms": {"r²SCAN+rVV10": 0.85, "PBEsol": 0.82, "rev-vdW-DF2": 0.6}}, "agreement_on_the_sign": {"heaped less flat, for the whole cluster (positive if flat is lower)": "all 3 methods agree", "binding per atom, against lone adatoms": "all 3 methods agree"}, "structures_in_r²SCAN+rVV10": {"surface_cell_ang": [[14.16, 0.0], [7.08, 12.26]], "flat": {"shape": "planar", "raised_atoms": 0, "distances_between_neighbours_ang": [3.02, 3.04, 3.15, 3.15, 3.17, 3.17, 3.17], "each_atom's_nearest_in_the_slab_ang": ["Te 3.06, Te 3.43, Te 3.49", "Te 3.06, Te 3.20, Te 3.28", "Te 3.07, Te 3.42", "Te 3.15, Te 3.26, Te 3.36", "Te 3.07, Te 3.24, Te 3.49"], "heights_over_the_clean_slab's_highest_atom_but_H_ang": [2.57, 2.42, 2.6, 2.53, 2.52], "largest_move_of_a_slab_atom_but_H_ang": 0.09, "bader_charge_e": 2.32, "atoms'_Hirshfeld_moments_muB": [0.0, 0.0, 0.0, 0.0, 0.0], "moment_of_the_cell_muB": 0.0, "highest_filled_and_lowest_empty_level_on_the_mesh_from_the_vacuum_eV": [-3.82, -3.41], "binding_within_the_cluster_lifted_off_and_frozen_eV": 1.39, "binding_of_that_frozen_cluster_to_the_slab_eV": 2.7, "distance_to_its_periodic_image_ang": 7.8, "atoms_from_its_middle_ang": ["Mg 1.55 1.59 0.05", "Mg 3.18 -0.96 -0.11", "Mg -1.61 1.56 0.07", "Mg 0.02 -1.16 0.00", "Mg -3.15 -1.03 -0.01"], "nearest_slab_atoms_ang": ["Te 1.65 0.01 -2.57", "Te -1.81 0.01 -2.57", "Te -0.08 -3.04 -2.53", "Te 3.46 -3.06 -2.51", "Te -3.62 -3.05 -2.50", "Te 5.22 0.00 -2.49", "Te -0.08 3.09 -2.58", "Te 3.43 3.08 -2.48", "Te -5.38 0.00 -2.49"]}, "heaped": {"shape": "three-dimensional", "raised_atoms": 1, "distances_between_neighbours_ang": [2.91, 2.92, 3.12, 3.13, 3.19, 3.2, 3.28, 3.31, 3.84], "each_atom's_nearest_in_the_slab_ang": ["Te 3.10, Te 3.11, Te 3.37", "Te 2.97, Te 3.03, Te 3.05", "Te 2.91, Te 3.02, Te 3.05", "Te 3.10", "Te 4.50"], "heights_over_the_clean_slab's_highest_atom_but_H_ang": [2.39, 2.22, 2.13, 2.81, 4.36], "largest_move_of_a_slab_atom_but_H_ang": 0.19, "bader_charge_e": 2.45, "atoms'_Hirshfeld_moments_muB": [-0.1, 0.0, 0.0, -0.1, -0.5], "moment_of_the_cell_muB": 0.0, "highest_filled_and_lowest_empty_level_on_the_mesh_from_the_vacuum_eV": [-3.74, -3.44], "binding_within_the_cluster_lifted_off_and_frozen_eV": 1.81, "binding_of_that_frozen_cluster_to_the_slab_eV": 1.98, "distance_to_its_periodic_image_ang": 10.0, "atoms_from_its_middle_ang": ["Mg -2.22 1.33 -0.39", "Mg -0.91 -1.71 -0.56", "Mg 1.04 1.59 -0.65", "Mg 2.20 -1.31 0.03", "Mg -0.12 0.11 1.57"], "nearest_slab_atoms_ang": ["Te 2.70 2.54 -2.84", "Te -0.86 -3.67 -2.80", "Te -0.79 2.55 -2.86", "Te -2.62 -0.59 -2.80", "Te 0.95 -0.64 -2.73", "Te -4.35 2.49 -2.72"]}}, "lone_adatom": {"binding_against_the_free_atom_eV": {"r²SCAN+rVV10": 0.35, "PBEsol": 0.39, "rev-vdW-DF2": 0.29}, "in_r²SCAN+rVV10": {"each_atom's_nearest_in_the_slab_ang": ["Te 3.19, Te 3.19, Te 3.24"], "heights_over_the_clean_slab's_highest_atom_but_H_ang": [2.47], "largest_move_of_a_slab_atom_but_H_ang": 0.05, "bader_charge_e": 0.54, "atoms'_Hirshfeld_moments_muB": [0.0], "moment_of_the_cell_muB": 0.0, "highest_filled_and_lowest_empty_level_on_the_mesh_from_the_vacuum_eV": [-4.36, -3.69]}}, "free_atom's_unpaired_electrons": {"r²SCAN+rVV10": 0.0, "PBEsol": 0.0, "rev-vdW-DF2": 0.0, "HSE06+D3(BJ)": 0.0, "r²SCAN+rVV10 in VASP": 0.0}, "bulk_metal_cohesive_energy_eV": {"r²SCAN+rVV10": 1.82, "PBEsol": 1.72, "rev-vdW-DF2": 1.37}, "clean_slab_in_r²SCAN+rVV10": {"band_edges_from_the_vacuum_on_a_3x3_mesh_through_Gamma_eV": [-5.07, -3.9]}, "other_runs": "Those of the lone adatom, the clean slab and the other references are in this pair's record of two atoms, and each smaller cluster's in its own.", "run_times": ["relaxations with a learned potential, and not DFT, 5 runs (53 atoms): 1 to 18 s each on one shared H100.", "search for a cluster's structures on the learned potential PET-MAD-S v1.6.0 (53 atoms): 260 s on 8 vCPUs (AMD EPYC).", "search for a cluster's structures on the learned potential PET-OMat-S v1.0.0 (53 atoms): 221 s on 8 vCPUs (AMD EPYC).", "r²SCAN+rVV10 points of a first look at a cluster, in our DFT code, 9 runs (53 atoms): 13 to 15 s each on one H100.", "r²SCAN+rVV10 points of a first look at a cluster (first steps chosen on PET-MAD-S v1.6.0, corrected to them), in our DFT code, 6 runs (53 atoms): 20 to 31 s each on one H100.", "r²SCAN+rVV10 points of a first look at a cluster (first steps chosen on PET-OMat-S v1.0.0, corrected to them), in our DFT code, 7 runs (53 atoms): 17 to 21 s each on one H100.", "r²SCAN+rVV10 points that relax a cluster (first steps chosen on PET-OMat-S v1.0.0, corrected to them), in our DFT code, 4 runs (53 atoms): 13 to 31 s each on one H100.", "r²SCAN+rVV10 points that relax a cluster (first steps chosen on PET-MAD-S v1.6.0, corrected to them), in our DFT code, 2 runs (53 atoms): 21 to 42 s each on one H100.", "r²SCAN+rVV10 points that relax a cluster, in our DFT code, 2 runs (53 atoms): 23 to 26 s each on one H100.", "r²SCAN+rVV10 points that relax a cluster, with the search for lower states (first steps chosen on PET-OMat-S v1.0.0, corrected to them), in our DFT code, 3 runs (53 atoms): 31 to 40 s each on one H100.", "r²SCAN+rVV10 points that relax a cluster, with the search for lower states (first steps chosen on PET-MAD-S v1.6.0, corrected to them), in our DFT code (53 atoms): 59 s on one H100.", "PBEsol points that relax a cluster, with the search for lower states (first steps chosen on PET-OMat-S v1.0.0, corrected to them), in our DFT code (53 atoms): 21 s on one H100.", "rev-vdW-DF2 points that relax a cluster, with the search for lower states (first steps chosen on PET-OMat-S v1.0.0, corrected to them), in our DFT code (53 atoms): 23 s on one H100.", "r²SCAN+rVV10 single points of a cluster lifted off its slab, with the search for lower states, in our DFT code, 2 runs (5 atoms): 11 to 12 s each on one H100.", "PBEsol points that relax a cluster, with the search for lower states (first steps chosen on PET-MAD-S v1.6.0, corrected to them), in our DFT code (53 atoms): 33 s on one H100.", "rev-vdW-DF2 points that relax a cluster, with the search for lower states (first steps chosen on PET-MAD-S v1.6.0, corrected to them), in our DFT code (53 atoms): 39 s on one H100."]}